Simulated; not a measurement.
{"formula": "ZrS2", "space_group": "P-3m1", "property": "the gap, split-off energies, and Rashba and valley splittings of an insulator", "method": {"name": "a study of the band edges with spin–orbit coupling, starting from the crystal as relaxed in r²SCAN+rVV10", "program": "dft", "settings": {"functional": "r2SCAN"}, "run_in": "r²SCAN with spin–orbit coupling", "as_run": ["The DFT code calculated the crystal again in r²SCAN with spin–orbit coupling, self-consistently and with no atom moved."], "in_general": "The DFT code finds the band edges self-consistently with spin–orbit coupling, on the ground state's structure. A Rashba or other linear coefficient is half the slope at which the spins' branches part, from where time reversal joins them. In r²SCAN, split-off energies lie typically 5% under the measurements in Carrier and Wei (arXiv:cond-mat/0403409). One giant Rashba splitting matches Sakano's photoemission (arXiv:1205.3005). The gaps are too narrow. The DFT code gives the levels and spins. Our own scripts take their differences and slopes, and take the crystal field out of a split-off energy by Hopfield's model."}, "notes": ["The DFT code calculated the crystal again in r²SCAN with spin–orbit coupling, self-consistently and with no atom moved.", "The crystal has an inversion, which with time reversal keeps every level twofold, so no band's spins are split."], "structure": {"cell": {"a": 3.674, "c": 5.86}, "sites": [["Zr", "1a", 0, 0, 0], ["S", "2d", "1/3", "2/3", 0.2462]], "relaxed_in": "r²SCAN+rVV10", "starting_structure": "a calculated one from the Materials Project"}, "values": {"band_gap_with_spin–orbit_coupling_in_r²SCAN_in_eV": 1.17, "split-off_energy_of_the_valence_edge_in_r²SCAN_in_eV": null, "spin_splitting_at_the_valence_edge_in_r²SCAN_in_meV": 0, "linear_coefficient_of_the_valence_edge's_spin_splitting_in_r²SCAN_in_eV_Å": 0, "share_of_Rashba's_pattern_in_the_valence_edge's_spins_in_r²SCAN_in_%": 0, "share_of_the_valence_edge's_spins_on_one_axis_in_r²SCAN_in_%": null, "overall_share_of_the_valence_edge's_spins_on_one_axis_in_r²SCAN_in_%": null, "split-off_energy_of_the_conduction_edge_in_r²SCAN_in_eV": null, "spin_splitting_at_the_conduction_edge_in_r²SCAN_in_meV": 0, "linear_coefficient_of_the_conduction_edge's_spin_splitting_in_r²SCAN_in_eV_Å": 0, "share_of_Rashba's_pattern_in_the_conduction_edge's_spins_in_r²SCAN_in_%": 0, "share_of_the_conduction_edge's_spins_on_one_axis_in_r²SCAN_in_%": null, "overall_share_of_the_conduction_edge's_spins_on_one_axis_in_r²SCAN_in_%": null, "valley_splitting_of_the_valence_edge_in_r²SCAN_in_meV": 0}, "notes_on_the_results": {"notes": ["Band gap with the coupling: 1.17 eV, indirect, from a point near k = (0.05, 0.04, 0) to L, against 1.18 eV without it. Here k is in the reciprocal axes of the conventional cell.", "Without the coupling, neither edge is a threefold level that lies clear of the other bands, so no split-off energy is given."]}, "run_times": {"this_calculation": ["r²SCAN single point, 2 runs (3 atoms): 1 s (144 k-points) and 2 s (700 k-points) on 4 vCPUs (AMD EPYC).", "r²SCAN single point with band energies, 2 runs (3 atoms, 144 k-points): 2 s (bands at 127 k-points) and 2 s (bands at 41 k-points) on 4 vCPUs (AMD EPYC).", "r²SCAN+SOC single point with band energies (3 atoms, 144 k-points, with a search for the band edges over many further k-points): 29 s on 4 vCPUs (AMD EPYC).", "Together these used 2.4 vCPU-minutes."]}}